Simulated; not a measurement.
{"formula": "C2H8Br2N4S2Se", "space_group": "P2_1/c", "property": "orbital make-up of the electronic states", "method": {"name": "r²SCAN+rVV10, with Löwdin's projections of the states", "program": "our DFT code", "known_error": "In our tests on 61 crystals, our DFT code and VASP agreed within 0.05 eV on a centre and 1 point on a share nine times in ten, but another choice of orbitals often changes a share by 10 to 60% of itself, and typically moves a centre by 0.1 eV, or by 0.3 for an early metal's d and 0.7 for a metal's p."}, "notes": ["Our DFT code projects the states on free atoms' orbitals, made orthogonal by Löwdin's method, and our own script averages over energy, so counts and shares are approximate.", "A shell's centre is the mean energy of the middle 80% of its filled states, over all its element's atoms, and its marks are the means around their 10% and 90% points. Its count includes its share of the bonds, so a formally empty shell has one too.", "Energies are from the valence-band top, and states are counted down to −12 eV. A shell may have gaps between its marks, so its centre is a mean and needn't be a level. Weight in a distant band can pull a mark far out, and the centre too.", "The shares of the highest filled and the lowest empty state are means over any states that are degenerate with them. Those within 0.3 eV can differ, since a flatter band nearby can outweigh that state.", "The rest of the states lies in shells that aren't named, such as most elements' outer s, or in no orbital, as between the atoms.", "These states are calculated without spin–orbit coupling, which would split Br 4p and Se 4p.", "The remaining notes are on the crystal's structure and ground state.", "In a crystal of molecules, the gap in r²SCAN+rVV10 was typically 35 to 45% narrower than by G₀W₀ in our tests."], "caution": "Some of these results are doubtful; see the notes after them.", "values": {"filled_shells": {"C 2p": {"electrons_per_atom": 1.9, "centre_eV": -6.42, "lower_mark_eV": -9.5, "upper_mark_eV": -4.4}, "H 1s": {"electrons_per_atom": 0.5, "centre_eV": -8.03, "lower_mark_eV": -10.5, "upper_mark_eV": -4.7}, "N 2p": {"electrons_per_atom": 4.0, "centre_eV": -6.04, "lower_mark_eV": -9.9, "upper_mark_eV": -1.4}, "Se 4p": {"electrons_per_atom": 3.7, "centre_eV": -2.82, "lower_mark_eV": -6.3, "upper_mark_eV": -0.3}, "S 3p": {"electrons_per_atom": 3.9, "centre_eV": -2.91, "lower_mark_eV": -6.0, "upper_mark_eV": -0.7}, "Br 4p": {"electrons_per_atom": 5.6, "centre_eV": -0.77, "lower_mark_eV": -1.7, "upper_mark_eV": -0.3}}, "shares_within_0.3_eV_of_the_valence_band_top_percent": {"Br 4p": 58, "Se 4p": 20, "S 3p": 13, "N 2p": 5, "C 2p": 1, "the rest": 3}, "shares_within_0.3_eV_of_the_conduction_band_bottom_percent": {"Se 4p": 38, "S 3p": 31, "C 2p": 5, "N 2p": 5, "Br 4p": 5, "H 1s": 2, "the rest": 14}, "shares_of_the_highest_filled_state_percent": {"Br 4p": 57, "Se 4p": 27, "S 3p": 9, "N 2p": 2, "C 2p": 1, "the rest": 3}, "shares_of_the_lowest_empty_state_percent": {"Se 4p": 37, "S 3p": 30, "C 2p": 7, "N 2p": 6, "Br 4p": 5, "H 1s": 1, "the rest": 15}}, "structure": {"cell": {"a": 7.83, "b": 16.944, "c": 8.744, "beta": 117.43}, "sites": [["C", "4e", 0.1806, 0.2111, 0.0365], ["C", "4e", 0.2479, 0.5299, 0.2251], ["H", "4e", 0.0454, 0.1049, 0.9883], ["H", "4e", 0.0848, 0.681, 0.652], ["H", "4e", 0.2193, 0.6389, 0.3147], ["H", "4e", 0.2237, 0.6104, 0.0416], ["H", "4e", 0.2462, 0.5591, 0.4492], ["H", "4e", 0.2578, 0.5137, -0.0012], ["H", "4e", 0.3485, 0.1308, 0.2106], ["H", "4e", 0.45, 0.2252, 0.2356], ["N", "4e", 0.0332, 0.1632, 0.9568], ["N", "4e", 0.23, 0.5793, 0.3333], ["N", "4e", 0.2333, 0.5521, 0.0758], ["N", "4e", 0.3413, 0.1872, 0.1667], ["Se", "4e", 0.411, 0.1262, 0.637], ["S", "4e", 0.1506, 0.193, 0.4515], ["S", "4e", 0.2906, 0.0686, 0.7967], ["Br", "4e", 0.2503, 0.5032, 0.7034], ["Br", "4e", 0.2954, 0.7287, 0.941]], "relaxed_in": "r²SCAN+rVV10", "starting_structure": "a measured one from the Crystallography Open Database"}, "ground_state": {"method": "r²SCAN+rVV10", "program": "our DFT code", "energy_above_hull_meV_per_atom": 89, "magnetic_order": "none"}, "notes_on_the_results": {"notes": ["What a shell has below the lowest energy that is counted, as in the 2s bands of N, O and F, is left out, so its count can be short. That limit may run through a band here, so the marks and centres of H 1s may depend on it."]}, "run_times": {"this_property": ["Our DFT code, r²SCAN+rVV10 single point with density of states (76 atoms, 48 k-points, 224-point k-mesh for the density of states): 9.2 min on 16 vCPUs (Intel Xeon)."]}}